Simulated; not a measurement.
{"formula": "CsLiSO4", "space_group": "Pnma", "property": "the elastic constants, and the bulk, shear and Young's moduli, in HSE06+D3", "method": {"name": "small strains in HSE06, starting from the crystal as relaxed in HSE06+D3", "program": "dft", "run_in": "HSE06+D3", "in_general": "The crystal is relaxed in HSE06, with D3 dispersion if its ground state is in HSE06+D3 or has layers, chains or molecules, and strained slightly along each independent direction, in its magnetic order. Each cell's atoms are relaxed on a coarse k-mesh, and r²SCAN's change of stress on a fine one corrects for that, except in magnetic, correlated or nearly gapless insulators. The moduli are Hill's means at 0 K. The DFT code relaxes the crystal and each strained cell's atoms, and gives the stresses. Our own scripts combine them and fit the constants."}, "values": {"bulk_modulus_in_HSE06+D3_in_GPa": null, "shear_modulus_in_HSE06+D3_in_GPa": null, "Young's_modulus_in_HSE06+D3_in_GPa": null}, "structure": {"cell": {"a": 8.507, "b": 5.406, "c": 9.494}, "sites": [["Cs", "4c", 0.0031, 0.25, 0.218], ["Li", "4c", 0.3188, 0.25, 0.9178], ["S", "4c", 0.2113, 0.25, 0.5792], ["O", "4c", 0.0395, 0.25, 0.5751], ["O", "4c", 0.2655, 0.25, 0.7261], ["O", "8d", 0.2271, 0.5284, 0.0073]], "relaxed_in": "HSE06+D3", "starting_structure": "a measured one from the Crystallography Open Database"}, "notes_on_the_results": {"notes": ["There are no elastic constants in HSE06+D3. The strained cells are first relaxed in r²SCAN+rVV10, from HSE06+D3's structure. There a strain of about 1% moves atoms by up to 0.27 Å, too far for the stresses to be taken as linear in it. So in that functional, and at that lattice, the crystal is very soft along that motion, or unstable. Atoms of the site O2 move furthest, one of them roughly along b, under the strain ε₁ = +1%, ε₄ = +1.5% (x along a and y in the plane of a and b)."]}, "run_times": {"this_calculation": ["r²SCAN+rVV10 relaxation in a fixed cell for the elastic constants, 7 runs (28 atoms, 54 k-points): from 80 s (7 steps) to 4.3 min (19 steps) on 16 vCPUs, summing to 17 min."]}}